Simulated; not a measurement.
{"formula": "Hf2Au", "space_group": "I4/mmm", "property": "relaxed structure and ground state", "method": {"name": "B3LYP", "program": "dft", "in_general": "The crystal is relaxed with density functional theory in a plane-wave PAW code, using B3LYP, a hybrid functional that was fitted to molecules, with a fifth of exact exchange, with spin. DFT starts from a learned potential's guess (PET-MAD or PET-OMat) where that lies near the starting structure, and from the starting structure too where the guess goes far. A few collinear magnetic orders are tried wherever a moment survives, and the relaxation keeps the starting symmetry unless such an order lowers it. All this is at 0 K, for perfectly ordered crystals, without zero-point energy, spin–orbit coupling, a Hubbard U or long-range dispersion forces. Here r²SCAN relaxes each crystal first and searches its magnetic orders. B3LYP then relaxes it again on a coarser k-mesh, and its energy is corrected to the usual mesh by the change that r²SCAN shows between the two. In HSE06, where we tested it, that leaves an error of about 2 meV per atom in an insulator, and up to 20 in a metal. Where both functionals give a crystal no moments and a gap of over 0.15 eV, and r²SCAN shows that the coarser mesh displaces its structure, that is corrected in the same way."}, "notes": ["B3LYP began from r²SCAN's result, and ran on a coarser k-mesh. Its energy is corrected to the usual mesh by the change that r²SCAN shows between the two, which in a metal leaves it uncertain by 5 to 20 meV per atom."], "values": {"volume_Å3_per_atom": 21.14, "density_g_per_cm3": 14.5, "formation_energy_eV_per_atom": -0.469, "band_gap_eV": 0.0, "magnetic_order": "none"}, "structure": {"cell": {"a": 3.267, "c": 11.885}, "sites": [["Hf", "4e", 0, 0, 0.3362], ["Au", "2a", 0, 0, 0]], "relaxed_in": "B3LYP", "starting_structure": "a measured one from the Crystallography Open Database", "before_relaxation": {"space_group": "I4/mmm", "cell": {"a": 3.231, "c": 11.606}, "sites": [["Hf", "4e", 0, 0, 0.34], ["Au", "2a", 0, 0, 0]]}}, "measured": ["Measured at an unlisted temperature: a = 3.231 Å and c = 11.606 Å (Transactions of the Metallurgical Society of AIME 224, 195, 1962; COD 1510176). The relaxed volume is 4.7% larger. In the measured cell, the relaxed fractional coordinates put every atom within 0.05 Å of its measured place."], "notes_on_the_results": {"notes": ["Relaxed Hf₂Au: space group I4/mmm, 3 atoms in the primitive cell, 21.14 Å³ per atom, 14.50 g/cm³", "Neighbours: Hf has 4 Au at 3.02 Å and 8 Hf (4 at 3.09 and 4 at 3.27 Å) [cuboctahedron]. Au has 8 Hf at 3.02 Å and 4 Au at 3.27 Å [cuboctahedron].", "Formation energy: −0.469 eV per atom, from hcp Hf (space group P6_3/mmc) and fcc Au (space group Fm-3m).", "Magnetism: no moments. No lower state with moments came from a search in r²SCAN.", "r²SCAN had relaxed the crystal to 20.30 Å³ per atom.", "Band gap (B3LYP): none, so it is a metal."]}, "run_times": {"this_calculation": ["r²SCAN single point, 6 runs (3 atoms): from 4 s (512 k-points) to 8 s (3,200 k-points) on 4 vCPUs (AMD EPYC), summing to 36 s.", "r²SCAN relaxation (3 atoms, 800 k-points, 5 steps): 8 s on 4 vCPUs (AMD EPYC).", "r²SCAN relaxation (3 atoms, 3,456 k-points, 4 steps): 9 s on 16 vCPUs (AMD EPYC).", "B3LYP relaxation (3 atoms, 512 k-points, 5 steps): 4.2 h on 16 vCPUs (Intel Xeon).", "Together these used 67 vCPU-hours."]}}